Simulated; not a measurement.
{"formula": "C2H5FeN2O2S", "space_group": "P2_1/c", "property": "relaxed structure and formation energy", "method": {"name": "r²SCAN+rVV10", "program": "dft", "known_error": "On molecular and organic crystals with hydrogen in our tests, none with a Hubbard U, it put 14 formation energies 0.1 eV per atom below their measured enthalpies, and made volumes 5% too small, on average. Its competing phases and elements may have used any of our builds. Put on one zero, their energies agreed within 0.13 meV per atom in nine of ten, but about one magnetic run in fifty ended in another state."}, "notes": ["The hull is built from a list of measured and predicted phases of these elements, in the same method. Most of those were relaxed by a learned potential and then loosely by DFT, which in a few left the potential's cell as it was.", "In our tests the cohesive energies of 22 transition metals missed by 0.4 eV per atom on average, and a compound carries its elements' errors in proportion.", "The formation energy leaves out zero-point energy, which matters with so much hydrogen.", "The cohesive energy is relative to free atoms, and not to free molecules.", "An organic compound can lie far above the hull and still keep, since its bonds change only over high barriers.", "The groups are judged by their atoms' distances, and leave out bonds to metals.", "A label such as C1 counts that element's sites, in the structure's order.", "Our list of phases has no other structure of this formula, so none was compared.", "Without a U, the gap in r²SCAN+rVV10 of a compound with moments on an open d shell can be several times too narrow.", "r²SCAN+rVV10 can choose the wrong magnetic order, or give one to a crystal that really has none."], "caution": "Some of these results are doubtful; see the notes after them.", "values": {"formation_energy_eV_per_atom": -0.224, "energy_above_hull_meV_per_atom": 447, "cohesive_energy_eV_per_atom": 4.1, "band_gap_eV": 1.91, "gap_is_direct": false, "least_direct_gap_eV": 1.96, "density_g_per_cm3": 2.03, "volume_Å3_per_atom": 11.15, "magnetic_order": "antiferromagnetic", "kind_of_order_is_decided_in_this_method": true, "net_moment_μB_per_formula_unit": 0.0, "covalent_groups_of_non_metals_per_formula_unit": {"C2H5S": 1, "NO": 2}, "dimensions_of_bonding": 0, "is_polar": false, "nearest_neighbours_Å": {"C–H": 1.09, "O–N": 1.17, "Fe–N": 1.64, "C–S": 1.84}, "neighbours": {"Fe": "2 N at 1.64 and 1.65 Å (116° apart), 2 S at 2.22 and 2.23 Å and 1 Fe at 2.68 Å [FeN₂S₂ tetrahedron, angles 106 to 116°]", "C1": "2 H at 1.09 Å (109° apart), 1 C at 1.51 Å and 1 S at 1.84 Å (C–C–S 111°)", "C2": "3 H at 1.09 Å and 1 C at 1.51 Å", "O1 and O2": "1 N at 1.17 Å", "N1 and N2": "1 O at 1.17 Å and 1 Fe at 1.64 to 1.65 Å (O–N–Fe 165 to 170°)", "H1, H2, H3, H4 and H5": "1 C at 1.09 Å", "S": "1 C at 1.84 Å and 2 Fe at 2.22 and 2.23 Å"}, "lowest_mixture_of_other_formulas": [{"formula": "NH4CH2O2N", "space_group": "Ibam", "share_of_atoms": 0.529, "formation_energy_eV_per_atom": -0.731, "structure_is_from": "the Materials Project"}, {"formula": "C3H6N6", "space_group": "P2_1/c", "share_of_atoms": 0.112, "formation_energy_eV_per_atom": -0.23}, {"formula": "NH4FeS2", "space_group": "C2/m", "share_of_atoms": 0.103, "formation_energy_eV_per_atom": -0.474, "structure_is_from": "our own calculations"}, {"formula": "Fe2O3", "space_group": "R-3c", "share_of_atoms": 0.096, "formation_energy_eV_per_atom": -1.735, "structure_is_from": "the Materials Project"}, {"formula": "C", "share_of_atoms": 0.083}, {"formula": "FeS2", "space_group": "Pnnm", "share_of_atoms": 0.077, "formation_energy_eV_per_atom": -0.57, "structure_is_from": "the Materials Project"}], "energy_above_that_mixture_meV_per_atom": 447}, "measured": ["The calculation began from the structure of COD 4305371 (doi:10.1021/ic800360m).", "Measured: volume 11.78 Å³/atom (100 K, diffraction)."], "structure": {"cell": {"a": 6.766, "b": 12.297, "c": 7.633, "beta": 114.05}, "sites": [["Fe", "4e", 0.0526, 0.0329, 0.3569], ["C", "4e", 0.403, 0.6291, 0.1627], ["C", "4e", 0.4742, 0.1689, 0.1337], ["O", "4e", 0.0727, 0.2438, 0.2304], ["O", "4e", 0.1774, 0.6035, 0.6266], ["N", "4e", 0.0586, 0.162, 0.302], ["N", "4e", 0.1196, 0.5542, 0.7277], ["H", "4e", 0.2756, 0.6852, 0.0773], ["H", "4e", 0.3387, 0.1155, 0.053], ["H", "4e", 0.4207, 0.6731, 0.4431], ["H", "4e", 0.4104, 0.2502, 0.1368], ["H", "4e", 0.5108, 0.6159, 0.0902], ["S", "4e", 0.2772, 0.0037, 0.6605]], "relaxed_in": "r²SCAN+rVV10", "before_relaxation": {"source": "a measured one from the Crystallography Open Database", "space_group": "P2_1/c", "cell": {"a": 6.902, "b": 12.494, "c": 7.704, "beta": 112.76}, "sites": [["Fe", "4e", 0.0538, 0.0321, 0.3567], ["C", "4e", 0.3979, 0.6255, 0.1612], ["C", "4e", 0.4864, 0.1642, 0.1383], ["O", "4e", 0.0761, 0.2435, 0.2346], ["O", "4e", 0.1834, 0.605, 0.629], ["N", "4e", 0.061, 0.1613, 0.3017], ["N", "4e", 0.1241, 0.556, 0.7281], ["H", "4e", 0.2914, 0.6773, 0.0921], ["H", "4e", 0.3782, 0.114, 0.0711], ["H", "4e", 0.4166, 0.6705, 0.4229], ["H", "4e", 0.4244, 0.2328, 0.1399], ["H", "4e", 0.496, 0.6191, 0.0994], ["S", "4e", 0.273, 0.0052, 0.6587]]}}, "notes_on_the_results": {"notes": ["DFT reaches this structure both by itself and after a learned potential has taken the relaxation's first steps. No distortion of lower symmetry was looked for, except any that an order of spins or orbitals brings, so the crystal may be unstable against one.", "Some of its opposed spins lie within one molecule or ion, so they may only be paired there, with no long-range order.", "Its volume ends 5% smaller than in the measured structure from which it began. The calculation leaves out thermal and zero-point expansion.", "The strongest bonds, judged by their lengths, form separate Fe₂C₄O₄N₄H₁₀S₂ groups, and the shortest contact between those is H–H at 2.42 Å. Between atoms other than H it is O–N at 2.88 Å.", "The formation energy is relative to ferromagnetic bcc Fe, graphite, O₂ molecules, N₂ molecules, H₂ molecules and orthorhombic S₈.", "The FeS₂ in the mixture lies 7 meV per atom below its usual form, which is in space group Pa-3 (COD 7700358).", "The relaxed crystal is itself among the listed phases, and the Materials Project or the COD lists a sample in its space group.", "The band gap is indirect, from Γ to the zone-boundary point k = (0, 0, 0.5). The least direct gap lies at a point near k = (0.02, 0, −0.27). Here k is in the reciprocal axes of the conventional cell."]}, "run_times": {"relaxation_and_ground_state": ["The learned potential PET-OMat, first guess at the structure, which DFT may not use (52 atoms): 34 s on 4 vCPUs (AMD EPYC).", "r²SCAN+rVV10 single point, 30 runs: from 8 s (52 atoms, 12 k-points, spin-polarised, light settings) to 83 s (52 atoms, 60 k-points, spin-polarised, light settings) on 16 vCPUs, summing to 13 min.", "r²SCAN+rVV10 relaxation, 11 runs (52 atoms): from 14 s (90 k-points, 2 steps) to 2.4 min (81 k-points, spin-polarised, 2 steps) on 16 vCPUs, summing to 11 min.", "r²SCAN+rVV10 single point with band energies, 2 runs (52 atoms, 81 k-points, spin-polarised): 75 s (bands at 34 k-points) and 81 s (bands at 60 k-points) on 16 vCPUs (AMD EPYC).", "Together these used 7.2 vCPU-hours."]}}